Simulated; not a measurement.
{"formula": "ZnO", "space_group": "P6_3mc", "property": "piezoelectric response", "method": {"name": "r²SCAN, from the Berry phases and stresses of strained cells, the Born charges and the vibrations at Γ, at 0 K", "program": "dft", "known_error": "In our tests of r²SCAN on three crystals like wurtzite, d₃₃ was 2 to 20% from the measured one, and a soft crystal's coefficients, or those whose electrons' and atoms' parts largely cancel, can be much further off."}, "notes": ["The coefficients are the independent ones of one domain, in Voigt's notation, with x along a and y in the plane of a and b. e is for a held strain, and d for a free crystal.", "The remaining notes are on the crystal's structure and ground state.", "A crystal with this formula and space group has been made, but this one began from another, predicted structure, and needn't have the same arrangement of atoms.", "The gap of an oxide of Zn, Cd, In or tetravalent Sn in r²SCAN is often half the real one."], "values": {"largest_longitudinal_e_C_per_m2": 1.12, "largest_longitudinal_d_pC_per_N": 9.2, "largest_shear_d_pC_per_N": 13.8, "size_of_hydrostatic_d_pC_per_N": 0.0, "largest_longitudinal_g_mV_m_per_N": 93.1, "largest_thickness_coupling_k2_percent": 6.2, "largest_shear_thickness_coupling_k2_percent": 11.1, "largest_clamped_film_e31f_C_per_m2": 1.1, "largest_harvesting_figure_GPa": 13.6, "e_C_per_m2": {"e15": -0.5, "e31": -0.57, "e33": 1.12}, "d_pC_per_N": {"d15": -13.7, "d31": -4.6, "d33": 9.2}, "elastic_constants_GPa": {"C11": 210, "C12": 133, "C13": 110, "C33": 231, "C44": 36.4}}, "structure": {"cell": {"a": 3.226, "c": 10.473}, "sites": [["Zn", "2a", 0, 0, 0], ["Zn", "2b", "1/3", "2/3", 0.2502], ["O", "2a", 0, 0, 0.1887], ["O", "2b", "1/3", "2/3", 0.4385]], "relaxed_in": "r²SCAN", "starting_structure": "a calculated one from the Open Quantum Materials Database"}, "ground_state": {"method": "r²SCAN", "program": "dft", "energy_above_hull_meV_per_atom": 0, "magnetic_order": "none"}, "notes_on_the_results": {"notes": ["The longitudinal e is largest in size along c, at +1.12 C/m². Of that, −0.75 comes from the electrons with the atoms held, and +1.87 from the atoms' shifts, which follow the vibration at 384 cm⁻¹ (80% O and 20% Zn, by kinetic energy).", "A plate's most nearly longitudinal thickness vibration has a coupling k² of up to 6.2%, with the plate's normal along c. Along it, the static permittivity with the cell held is 9.4, and the stiffness against stretching is 231 GPa. A shear thickness vibration's k² is up to 11.1%, with the normal along any direction 32° from c. Its motion is along (x, y, z) = (0.89, 0.00, −0.45) if the normal lies between x and z, with an e of 0.73 C/m² in size and a stiffness at zero field of 51.1 GPa. The static permittivity along that normal is 9.3.", "In a film that its substrate holds in the plane, the transverse coefficient e₃₁,f, which is the charge on its faces for a stretch in the plane, is up to 1.10 C/m² in size, with the film's normal along c. With that normal, e₃₁,f is −1.10 C/m² for any stretch in the plane. Of the −1.10, +0.73 comes from the electrons with the atoms held, and −1.83 from the atoms' shifts, which follow the vibration at 384 cm⁻¹ (80% O and 20% Zn, by kinetic energy). The harvesting figure e₃₁,f²/ε is up to 13.6 GPa, with the normal along c, where the film's relative permittivity is 10.0.", "In size, the largest longitudinal d is 9.2 pC/N, along c. The largest voltage coefficient g of a plate with electrodes on its faces, which is d over the free crystal's permittivity, both along its normal, is 93.1 mV m/N, along c. The largest shear coefficient of any cut is 13.8 pC/N in size, with the field along any direction 30° from c, and the shear in a plane that contains the field. The hydrostatic coefficient, which is the polarisation that an equal pressure on all sides gives, is 0.0 pC/N in size. For a field along the polar axis, in whichever sense gives the larger result, the least of the three principal strain coefficients is −4.6 pC/N."]}, "run_times": {"this_property": ["r²SCAN DFPT Γ-point phonons, permittivity and Born charges with their ground state (8 atoms, 300 k-points, 1,125-point k-mesh for the density and further k-points of its own for the field's response): 44 s on 16 vCPUs (AMD EPYC).", "r²SCAN single point with Berry-phase polarisation, 5 runs (8 atoms, 400 k-points): 16 to 32 s each on 4 vCPUs (AMD EPYC), summing to 1.9 min.", "Together these used 19 vCPU-minutes."]}}